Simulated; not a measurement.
{"film": "amorphous Ga–Zn oxide (Ga:Zn = 2:1)", "defect": "one added H", "method": "Plane-wave PAW DFT in VASP 6.6.1, with the potentials In_d, Ga_d_GW, Zn, O and H, at 450 eV, in a periodic amorphous cell of about 72 metal atoms, made self-consistent at the one k-point (¼, ¼, ¼). Each run begins with a rough one in PBEsol, which in a charged cell gives a BRMIX warning, as it starts from neutral atoms. Every run is a single point at a structure that r²SCAN relaxed in our DFT code, in a cell that a learned potential had quenched. A defect's structure is a minimum from a search about one site. It needn't be the lowest there, nor its charge the stable one. The cell has one defect for about 100 O, and a uniform background cancels any charge. Its O are matched to the perfect film's by the least movement, which also names any vacant site, and a distance from the defect is from the nearest of that site and its H. r²SCAN and LAK are meta-GGAs, and HSE06 is a screened hybrid. A shift is a core electron's binding energy, as XPS sees it, less its element's mean in the perfect cell. An initial-state shift has no hole, and is that of the depth of r²SCAN's 1s level, for the metals too. A shift with the hole comes from the cost in total energy of taking an electron from one atom's O 1s, In 3d, Ga 2p or Zn 2p shell and out of the cell, while the valence electrons relax, without spin, and the atoms and the other core electrons are held. That cost less the 1s level's depth is set against its mean over eight O, or two atoms of that metal, drawn at random from the perfect cell, and the difference is added to the initial-state shift. A defect's cell is aligned with the perfect one on the levels of the half of the atoms that lie furthest from the defect. The atoms described are any hydroxyl's O, the nearest metal to any H on metal and, where electrons are trapped, the nearby metal or pair of metals whose spheres gain most s electrons in r²SCAN. Beside an H, those must also match the metals that hold the electrons in our DFT code. If that leaves no O or no metal, the most changed one is added, which is that within 4 Å whose 1s level the defect moves most, up or down. In, Ga and Zn count as bonded to O within 2.65, 2.35 and 2.5 Å, and to H within 2.45, 2.2 and 2.25, and H to O within 1.3.", "film's_making": "The film is modelled by 8 cubic, periodic and stoichiometric cells of 168 atoms, with no surface and no hydrogen of their own. A learned potential cooled each from a melt, at 10 K/ps from 1,900 to 700 K, at no pressure. r²SCAN relaxed the cells to zero pressure, though a cube keeps a shear stress of about 1 GPa, and aged them: it put a vacancy (neutral, and +2) or a proton at each O, or a hydride beside each metal atom, relaxed, undid that and relaxed again, and kept any form that was over 0.04 eV lower with no O–O or metal–metal bond. A wider search can still find lower ones. A sputtered or ALD film isn't made so, and its structure may differ.", "known_errors": "An initial-state shift can have the wrong sign beside a defect: in our first 450 or so defects, r²SCAN's hole added 0.4 to 1.0 eV at a hydroxyl, and took 0.3 to 1.0 eV from a metal with trapped electrons, 0.2 ± 0.1 from a hydride's metal and 0.1 ± 0.2 from an O beside a vacancy. Beside a charged defect that was alone, with no free carriers, the shifts would be roughly 0.2 eV higher for each positive charge and lower for each negative one, which can be 100% of them, and that isn't added. The few drawn atoms leave the zero of the shifts with a hole unsure by about 0.04 eV, or 8% of a shift of 0.5 eV. In five defects' cells, a cutoff of 600 eV or four k-points moved r²SCAN's shifts by at most 0.01 eV, or 2% of their mean size. Between gases, such shifts were within about 5% of those of PySCF with all electrons, though each metal had only two or three gases. No larger cell was tried, and no second code has repeated a film.", "lab_check": "Against hydroxyls' measured O 1s shifts in eight crystalline hydroxides and oxyhydroxides, r²SCAN's were 14% (0.16 eV) off on average, mostly too small, which passes our bar of 25%. LAK's and HSE06's were 12% off. In amorphous InGaZnO₄, ZnGa₂O₄ and ZnAl₂O₄, seven separations of O 1s from a metal's line, less the same in that metal's own oxide, were 92% (0.23 eV) off in r²SCAN, which misses that bar, though the sources themselves scatter by 0.1 to 0.3 eV. The shifts of metal–metal bonds in GaSe and InSe had the right sign and were 33% too small, but are too few for a test. No shift at a vacancy or a hydride was checked.", "series": "XPS shifts: added H atoms in amorphous Ga–Zn oxide (Ga:Zn = 2:1)", "cell": {"name": "cell 7, site 136", "atoms_with_no_defect": "Ga48 Zn24 O96", "side_Å": 12.9, "film's_density_g/cm³": 5.08}, "charge": "−1", "hydrogen_is": "H on metal", "atoms_within_4_Å_of_the_defect_or_described_below,_by_their_numbers_in_this_cell,_xyz_in_Å": "H 168: 0.00 0.00 0.00; Ga 24: -1.36 0.72 0.44; Zn 54: 1.20 -1.01 0.92; O 76: 0.01 2.26 0.84; O 143: -2.19 -0.86 -0.74; O 113: -0.38 -2.23 1.47; O 145: 2.80 -0.40 0.01; O 142: 0.89 0.12 2.73; O 92: 1.30 -2.42 -0.83; Ga 1: -1.72 -2.34 0.23; O 73: -2.08 0.25 2.12; Ga 15: -1.73 -0.80 -2.55; O 136: -2.65 1.78 -0.25; Zn 59: -0.79 -1.01 2.95; Ga 14: 0.76 1.96 2.49; O 166: -1.48 0.93 -2.99; Ga 10: 2.95 -1.66 -1.39; Ga 32: 0.19 3.67 -0.35; Ga 33: -2.19 2.27 -1.95; O 130: -0.39 -1.75 -3.38; O 122: -1.32 -3.47 -1.15; Zn 61: 0.31 -3.24 -2.24", "about_this_form": ["This form came from a search for H on metal, which usually isn't the lowest at this charge: in r²SCAN a hydroxyl beside a metal–metal bond is often lower."], "atoms": [{"line": "O 1s of atom 76", "is": "the most changed O within 4 Å", "neighbours_(and_how_many_O_each_metal_has)": "Ga at 1.84 Å (4 O), Ga at 1.85 Å (4 O), Ga at 2.10 Å (4 O)", "from_the_defect_Å": 2.41, "in_the_perfect_film": "Ga at 1.90 Å (4 O), Ga at 1.91 Å (4 O), Ga at 1.92 Å (4 O)", "moved_from_there_Å": 0.28, "initial-state_shift_in_r²SCAN_eV": -0.21, "of_which_the_change_from_the_perfect_film_eV": -0.91, "shift_with_the_hole_eV": {"r²SCAN": -0.26, "LAK": -0.24, "HSE06": -0.27}}, {"line": "Ga 2p of atom 24", "is": "the nearest metal to an H on metal", "neighbours": "O at 1.81, 1.89, 2.10 and 2.14 Å; H at 1.60 Å; nearest metal Ga at 2.96 Å", "from_the_defect_Å": 1.6, "in_the_perfect_film": "O at 1.80, 1.84, 1.89 and 1.90 Å; nearest metal Ga at 2.97 Å", "moved_from_there_Å": 0.29, "initial-state_shift_in_r²SCAN_eV": -0.18, "of_which_the_change_from_the_perfect_film_eV": -0.3, "shift_with_the_hole_eV": {"r²SCAN": -0.39, "LAK": -0.34, "HSE06": -0.42}}], "other_atoms_within_4_Å": {"columns": "the atom (and its neighbours), its distance from the defect in Å, its initial-state shift in r²SCAN, and the change in that from the perfect film, in eV", "rows": ["Zn 54 (5 O and 1 H, was 5 O) 1.82 -0.01 0.09", "O 143 (Ga3) 2.47 -0.30 -0.66", "O 113 (GaZn3, was GaZn2) 2.69 -0.29 -0.04", "O 145 (Ga2Zn) 2.82 -0.36 -0.14", "O 142 (GaZn3, was GaZn2) 2.87 -0.33 0.20", "O 92 (GaZn3) 2.87 -0.86 -0.18", "Ga 1 (4 O) 2.91 -0.26 -0.30", "O 73 (Ga2Zn) 2.98 0.11 -0.23", "Ga 15 (4 O) 3.18 -0.42 -0.29", "O 136 (Ga2Zn) 3.21 -0.73 -0.33", "Zn 59 (4 O) 3.21 0.15 0.05", "Ga 14 (4 O) 3.26 -0.08 -0.20", "O 166 (Ga2Zn) 3.46 -0.53 0.00", "Ga 10 (4 O) 3.66 -0.37 -0.13", "Ga 32 (4 O) 3.69 -0.41 -0.30", "Ga 33 (4 O) 3.71 -0.44 -0.11", "O 130 (Ga2Zn) 3.83 -0.25 0.00", "O 122 (Ga2Zn) 3.89 -0.31 -0.28", "Zn 61 (4 O) 3.95 -0.49 -0.15"]}, "initial-state_shifts_in_r²SCAN_of_the_cell's_96_O": {"mean_change_from_the_perfect_film_of_the_11_within_4_Å_eV": -0.23, "greatest_eV": {"here": 1.1, "at_the_same_sites_in_the_perfect_film": 1.2}, "number_over_+0.8_eV": {"here": 4, "at_the_same_sites_in_the_perfect_film": 4}}, "rough_addition_to_the_shifts_beside_the_defect_if_it_were_alone,_with_no_background_or_free_carriers,_as_a_point_charge_in_the_film's_calculated_static_permittivity_eV": -0.25, "mean_seconds_for_one_hole_on_16_vCPUs,_with_the_last_two_starting_from_r²SCAN's_orbitals": {"the start in PBEsol": 301, "r²SCAN": 354, "LAK": 354, "HSE06": 3338}, "run_times": ["r²SCAN ground state, with core levels and field gradients, in VASP, 2 runs (168 to 169 atoms): 467 to 568 s each on 16 vCPUs (AMD EPYC, Intel Xeon).", "single points with a core hole in r²SCAN, then LAK, then HSE06, in VASP, 2 runs (169 atoms): 3,662 to 5,034 s each on 16 vCPUs (AMD EPYC).", "LAK ground state, with core levels and field gradients, in VASP (169 atoms): 1,018 s on 16 vCPUs (AMD EPYC).", "HSE06 ground state, with core levels and field gradients, in VASP (169 atoms): 3,372 s on 16 vCPUs (AMD EPYC)."]}